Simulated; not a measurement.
{"formula": "USnBr6", "space_group": "P-1", "property": "altermagnetism and spin splitting", "method": {"name": "r²SCAN+rVV10", "program": "dft", "known_error": "Its classing of a given order agreed with a second analysis for all 137 antiferromagnets in our tests, so it is as sure as the calculated order and structure."}, "notes": ["The values leave out spin–orbit coupling.", "The remaining notes are on the crystal's structure and ground state.", "A partly filled 5f shell has several states in r²SCAN, and a calculation can end in one that is up to 0.1 eV per atom above the lowest, with another gap and another ranking of the magnetic orders. An order of the 5f electrons can distort a crystal far more here than it really does: in our tests it strained a cubic one by 3.5%.", "The moments on uranium are the spins alone, without the orbital moment, which opposes the spin and is usually as large or larger. The real moments on uranium, and their order, may be quite different, or they may vanish.", "r²SCAN puts the filled 5f levels of uranium too high and the empty ones too low, so the real gap may be much wider than r²SCAN's, as it was by 1.5 to 2 eV in our tests of three dioxides.", "With spin–orbit coupling a gap in r²SCAN+rVV10 is usually too narrow, so it needn't be nearer the real one than the gap without.", "r²SCAN+rVV10 can choose the wrong magnetic order, or give one to a crystal that really has none."], "caution": "The crystal's structure or ground state is in some doubt; see the notes after the results.", "values": {"is_altermagnet": false, "largest_spin_moment_within_a_sphere_μB": 1.96}, "structure": {"cell": {"a": 7.325, "b": 7.328, "c": 12.666, "alpha": 95.39, "beta": 96.01, "gamma": 119.54}, "sites": [["U", "2i", 0.0831, 0.4158, 0.2501], ["Sn", "2i", 0.4205, 0.0856, 0.259], ["Br", "2i", 0.0604, 0.7032, 0.1266], ["Br", "2i", 0.1155, 0.1394, 0.3769], ["Br", "2i", 0.1819, 0.523, 0.6281], ["Br", "2i", 0.2823, 0.9349, 0.8743], ["Br", "2i", 0.3395, 0.3483, 0.122], ["Br", "2i", 0.4394, 0.7627, 0.3805]], "relaxed_in": "r²SCAN+rVV10", "starting_structure": "a guess, made by putting other elements into another crystal's structure, and relaxing or resizing it with learned potentials"}, "ground_state": {"method": "r²SCAN+rVV10", "program": "dft", "energy_above_hull_meV_per_atom": 17, "magnetic_order": "antiferromagnetic"}, "notes_on_the_results": {"notes": ["In the calculated order, spins are parallel out to 6.69 Å, and opposed in half of the U–U pairs at 7.33 Å and in all at 7.38 Å. The real crystal's pattern can be another.", "It isn't an altermagnet, since a translation takes one spin's atoms to the other's, which makes the two spins' bands the same at every k-point. None of the orders that were searched is one.", "The remaining notes are on the crystal's structure and ground state.", "The crystal's relaxation began in space group C2/c with 16 atoms in the primitive cell, and didn't keep that symmetry.", "The ground state's band edges weren't searched for again with spin–orbit coupling, so its gap with that may be too wide."]}}